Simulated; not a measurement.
{"formula": "La2O2(SO4)", "space_group": "C2/c", "property": "point defect", "of": {"defect": "interstitial O"}, "method": {"name": "HSE06 supercell at one k-point, with the atoms held where r²SCAN left them after a search in PBEsol, and corrected for its size", "program": "VASP 6.6.1, with our DFT code for the band gap and the permittivities, and pydefect 0.10.1 for the correction", "known_error": "This sort of defect wasn't checked systematically, but donors' levels deeper than 0.1 eV were 0.3 eV from measured ones on average, and anion vacancies' 0.5 eV."}, "notes": ["Charges from +2 to −2 were calculated, in a supercell of 72 atoms whose images lie 9.6 Å apart. There, at one mean-value k-point, away from Γ, VASP relaxed 16 defect structures with PBEsol, and then, with r²SCAN, the best at each charge that the defect held. A relaxation stops, often at its first step in the second functional, once it is predicted to gain under 4 meV more in the first or 8 meV in the second, and that gain is counted. One that runs out of steps may have up to 50 meV left. The size correction (after Kumagai and Oba) uses a static permittivity of 10.3 to 17.3 by axis.", "Only its likeliest places were calculated, so a lower one may have been missed. Only the nearest neighbours are listed, so longer bonds may be left out.", "The remaining notes are on the crystal's structure and ground state.", "The gap in r²SCAN is typically 20 to 30% too narrow, by our tests."], "caution": "Some of these results are doubtful; see the notes after them.", "values": {"host_band_gap_eV": 6.79, "stable_charges": [2, 0, -2], "further_charges_may_be_stable": true, "transition_levels": [{"charges": "+2/0", "above_valence_band_eV": 1.03, "below_conduction_band_eV": 5.76}, {"charges": "0/-2", "above_valence_band_eV": 3.39, "below_conduction_band_eV": 3.4}]}, "structure": {"cell": {"a": 14.409, "b": 4.288, "c": 8.389, "beta": 107.05}, "sites": [["La", "8f", 0.1673, 0.0057, 0.0836], ["S", "4e", 0, 0.442, 0.25], ["O", "8f", 0.001, 0.2387, 0.3941], ["O", "8f", 0.0888, 0.3657, 0.7931], ["O", "8f", 0.2473, 0.4869, 0.6236]], "relaxed_in": "r²SCAN", "starting_structure": "a calculated one from the Materials Project"}, "ground_state": {"method": "r²SCAN", "program": "our DFT code", "energy_above_hull_meV_per_atom": 0, "magnetic_order": "none"}, "notes_on_the_results": {"notes": ["VASP then ran HSE06 on five of the defect's structures and on the perfect cell, with the atoms held. Those are the states that were stable in r²SCAN or might become so, and the hybrid hasn't tested any other charge. The valence-band top is the perfect cell's highest level, moved by r²SCAN's step from its k-point to the true top, and the gap of 6.8 eV is HSE06's by our DFT code.", "As the Fermi level rises through the gap, the defect's charge goes from +2 to 0, then −2. (+2/0) lies 1.03 eV above the valence-band top and 5.76 eV below the conduction-band bottom. It takes more than one electron at once (negative U), and there the charge +1 lies 0.19 eV higher. (0/−2) lies 3.39 eV above the valence-band top and 3.40 eV below the conduction-band bottom. It takes more than one electron at once, but there the charge −1 lies 0.04 eV higher, so near that a negative U isn't shown.", "Counting from the valence-band top, the study from r²SCAN's energies, in the same gap, has (+2/+1) at 0.99 eV; (+1/0) at 1.01 eV; (0/−1) at 3.23 eV; (−1/−2) at 3.33 eV.", "At a charge of −2, it has 3 La at 2.21 to 2.41 Å, 5 O at 2.37 to 2.69 Å and 1 S at 2.61 Å, and 2 O atoms have moved 0.6 to 0.7 Å away from it. At a charge of 0, it has 1 O at 1.47 Å. At a charge of +2, it has 2 O at 1.46 Å.", "At a charge of +2, HSE06 leaves a force of 0.9 eV/Å, net of any in the perfect cell, on an atom, so that state might gain up to some tenths of an eV by relaxing.", "Much of the conduction-band bottom lies on La, whose 4f levels r²SCAN misplaces, so the defect's levels are less sure than usual.", "HSE06 often makes so wide a gap too narrow, by a few tenths of an eV or, in the widest, by over 2 eV, so levels may lie further from one edge or both than is given, and one just inside the true gap may be missed."]}, "run_times": {"this_property": ["Our DFT code, r²SCAN single point (18 atoms, 36 k-points): 9 s on 4 vCPUs (AMD EPYC).", "Our DFT code, HSE06 single point with band energies (18 atoms, 30 k-points, bands at 3 k-points): 90 s on 16 vCPUs (AMD EPYC).", "Our DFT code, r²SCAN single point with band energies (18 atoms, 80 k-points, bands at 4 k-points): 16 s on 4 vCPUs (AMD EPYC).", "Our DFT code, r²SCAN DFPT Γ-point phonons, permittivity and Born charges with their ground state (18 atoms, 36 k-points, further k-points of its own for the field's response): 34 s on 16 vCPUs (AMD EPYC).", "pydefect, finite-size charge corrections, 20 runs: 2 to 4 s each on 4 vCPUs, summing to 56 s.", "Its runs, timed or not, include those on the perfect crystal, and the semilocal search for the defect's structures."]}}